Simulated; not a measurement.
{"series": "Ions by the loss of H from ZrHₙCl, in the gas", "what_changes": "the number of H ligands, n", "about": "These values are gathered from the members' own records, and the series may have further members that aren't given here. A pair of members is compared in the methods that have both. The methods disagree on it if two put it in opposite orders, each by more than any stated margin, and it's otherwise too close to tell if one is within that margin. Signs are counted likewise. A percentage is null where the mean size is within the margin. Agreement between methods doesn't show that they're right.", "quantities": [{"quantity": "the threshold at 0 K of dissociative attachment, with the electron on what is lost, in eV", "methods_and_checks": ["A threshold is the least energy that an electron has to bring for the parts at rest, with no barrier or resonance calculated, and a negative one means that the step gives out energy. Single points in PySCF, in a triple-zeta basis with diffuse functions (quadruple zeta for CCSD(T)), on ωB97X-D3(BJ) structures, with a shared spin–orbit shift and, unless the value is vertical, zero-point energy. A member may never have been made. Each ion has the lowest form that any start reached. Other isomers weren't searched for, and may lie lower. Thresholds of attachment aren't checked against measurements."], "members": [{"member": "e⁻ + ZrHCl → ZrCl + H⁻", "note": "The doublet of ZrCl lies too close to its quartet to be sure of its spin.", "ωB97M-V": 2.37, "PBE0-D3(BJ)": 2.37, "r²SCAN-D4": 2.29, "B2GP-PLYP-D3(BJ)": 2.57, "CCSD(T)": 2.45}, {"member": "e⁻ + ZrH2Cl → ZrHCl + H⁻", "note": "ZrH2Cl keeps 1 imaginary mode, of up to 67i cm⁻¹, which pushing the atoms that way didn't remove.", "ωB97M-V": 2.38, "PBE0-D3(BJ)": 2.38, "r²SCAN-D4": 2.32, "B2GP-PLYP-D3(BJ)": 2.56, "CCSD(T)": 2.45}, {"member": "e⁻ + ZrH3Cl → ZrH2Cl + H⁻", "note": "ZrH2Cl keeps 1 imaginary mode, of up to 67i cm⁻¹, which pushing the atoms that way didn't remove.", "ωB97M-V": 2.28, "PBE0-D3(BJ)": 2.34, "r²SCAN-D4": 2.3, "B2GP-PLYP-D3(BJ)": 2.46, "CCSD(T)": 2.33}], "agreement": {"margin": 0.05, "all methods": {"on_each_member's_sign": {"agree": 3, "disagree": 0}, "on_each_pair's_order": {"agree": 0, "disagree": 0, "too_close_to_tell": 3}}, "PBE0-D3(BJ) against ωB97M-V": {"on_each_member's_sign": {"agree": 3, "disagree": 0}, "on_each_pair's_order": {"agree": 0, "disagree": 0, "too_close_to_tell": 3}, "mean_difference": 0.02, "mean_absolute_difference_as_percent_of_the_mean_size": 0.9, "mean_absolute_difference_in_changes_between_members_as_percent_of_their_mean_size": 60.0}, "r²SCAN-D4 against ωB97M-V": {"on_each_member's_sign": {"agree": 3, "disagree": 0}, "on_each_pair's_order": {"agree": 0, "disagree": 0, "too_close_to_tell": 3}, "mean_difference": -0.04, "mean_absolute_difference_as_percent_of_the_mean_size": 2.3, "mean_absolute_difference_in_changes_between_members_as_percent_of_their_mean_size": 100.0}, "B2GP-PLYP-D3(BJ) against ωB97M-V": {"on_each_member's_sign": {"agree": 3, "disagree": 0}, "on_each_pair's_order": {"agree": 2, "disagree": 0, "too_close_to_tell": 1}, "mean_difference": 0.187, "mean_absolute_difference_as_percent_of_the_mean_size": 8.0, "mean_absolute_difference_in_changes_between_members_as_percent_of_their_mean_size": 20.0}, "CCSD(T) against ωB97M-V": {"on_each_member's_sign": {"agree": 3, "disagree": 0}, "on_each_pair's_order": {"agree": 2, "disagree": 0, "too_close_to_tell": 1}, "mean_difference": 0.0667, "mean_absolute_difference_as_percent_of_the_mean_size": 2.8, "mean_absolute_difference_in_changes_between_members_as_percent_of_their_mean_size": 30.0}}}, {"quantity": "the threshold at 0 K of dissociative ionisation, in eV", "methods_and_checks": ["A threshold is the least energy that an electron has to bring for the parts at rest, with no barrier or resonance calculated, and a negative one means that the step gives out energy. Single points in PySCF, in a triple-zeta basis with diffuse functions (quadruple zeta for CCSD(T)), on ωB97X-D3(BJ) structures, with a shared spin–orbit shift and, unless the value is vertical, zero-point energy. A member may never have been made. Each ion has the lowest form that any start reached. Other isomers weren't searched for, and may lie lower. The check that follows covers only the members that are marked as within it. On 16 measured thresholds of dissociative ionisation (of halomethanes, three hydrides and three carbonyls), ωB97M-V is off by a mean of 0.25 eV (2.1%), which passes the limit of 3% that was set beforehand, as do its trends."], "members": [{"member": "e⁻ + ZrHCl → ZrCl⁺ + H + 2 e⁻", "ωB97M-V": 9.65, "PBE0-D3(BJ)": 9.58, "r²SCAN-D4": 9.63, "B2GP-PLYP-D3(BJ)": 9.54, "CCSD(T)": 9.65}, {"member": "e⁻ + ZrH2Cl → ZrHCl⁺ + H + 2 e⁻", "note": "ZrH2Cl keeps 1 imaginary mode, of up to 67i cm⁻¹, which pushing the atoms that way didn't remove.", "ωB97M-V": 10.15, "PBE0-D3(BJ)": 10.05, "r²SCAN-D4": 10.1, "B2GP-PLYP-D3(BJ)": 10.09, "CCSD(T)": 10.19}, {"member": "e⁻ + ZrH3Cl → ZrH2Cl⁺ + H + 2 e⁻", "ωB97M-V": 10.53, "PBE0-D3(BJ)": 10.4, "r²SCAN-D4": 10.46, "B2GP-PLYP-D3(BJ)": 10.46, "CCSD(T)": 10.54}], "agreement": {"margin": 0.05, "all methods": {"on_each_member's_sign": {"agree": 3, "disagree": 0}, "on_each_pair's_order": {"agree": 3, "disagree": 0}}, "PBE0-D3(BJ) against ωB97M-V": {"on_each_member's_sign": {"agree": 3, "disagree": 0}, "on_each_pair's_order": {"agree": 3, "disagree": 0}, "mean_difference": -0.1, "mean_absolute_difference_as_percent_of_the_mean_size": 1.0, "mean_absolute_difference_in_changes_between_members_as_percent_of_their_mean_size": 6.8}, "r²SCAN-D4 against ωB97M-V": {"on_each_member's_sign": {"agree": 3, "disagree": 0}, "on_each_pair's_order": {"agree": 3, "disagree": 0}, "mean_difference": -0.0467, "mean_absolute_difference_as_percent_of_the_mean_size": 0.5, "mean_absolute_difference_in_changes_between_members_as_percent_of_their_mean_size": 5.7}, "B2GP-PLYP-D3(BJ) against ωB97M-V": {"on_each_member's_sign": {"agree": 3, "disagree": 0}, "on_each_pair's_order": {"agree": 3, "disagree": 0}, "mean_difference": -0.08, "mean_absolute_difference_as_percent_of_the_mean_size": 0.8, "mean_absolute_difference_in_changes_between_members_as_percent_of_their_mean_size": 5.7}, "CCSD(T) against ωB97M-V": {"on_each_member's_sign": {"agree": 3, "disagree": 0}, "on_each_pair's_order": {"agree": 3, "disagree": 0}, "mean_difference": 0.0167, "mean_absolute_difference_as_percent_of_the_mean_size": 0.2, "mean_absolute_difference_in_changes_between_members_as_percent_of_their_mean_size": 4.5}}}, {"quantity": "the threshold at 0 K of dissociative attachment, with the electron on what remains, in eV", "methods_and_checks": ["A threshold is the least energy that an electron has to bring for the parts at rest, with no barrier or resonance calculated, and a negative one means that the step gives out energy. Single points in PySCF, in a triple-zeta basis with diffuse functions (quadruple zeta for CCSD(T)), on ωB97X-D3(BJ) structures, with a shared spin–orbit shift and, unless the value is vertical, zero-point energy. A member may never have been made. Each ion has the lowest form that any start reached. Other isomers weren't searched for, and may lie lower. Thresholds of attachment aren't checked against measurements."], "members": [{"member": "e⁻ + ZrHCl → ZrCl⁻ + H", "note": "In the reference determinant of B2GP-PLYP-D3(BJ), ZrCl⁻ is a mixture of spins (⟨S²⟩ is 2.22, against 2.00 for a pure triplet), which makes B2GP-PLYP-D3(BJ) less sure.", "ωB97M-V": 2.0, "PBE0-D3(BJ)": 2.01, "r²SCAN-D4": 2.07, "B2GP-PLYP-D3(BJ)": 2.0, "CCSD(T)": 1.88}, {"member": "e⁻ + ZrH2Cl → ZrHCl⁻ + H", "note": "ZrH2Cl keeps 1 imaginary mode, of up to 67i cm⁻¹, which pushing the atoms that way didn't remove.", "ωB97M-V": 2.02, "PBE0-D3(BJ)": 2.05, "r²SCAN-D4": 2.05, "B2GP-PLYP-D3(BJ)": 2.02, "CCSD(T)": 1.95}, {"member": "e⁻ + ZrH3Cl → ZrH2Cl⁻ + H", "note": "The singlet of ZrH2Cl⁻ lies too close to its triplet to be sure of its spin.", "ωB97M-V": 1.98, "PBE0-D3(BJ)": 1.81, "r²SCAN-D4": 1.83, "B2GP-PLYP-D3(BJ)": 1.99, "CCSD(T)": 2.02}], "agreement": {"margin": 0.05, "all methods": {"on_each_member's_sign": {"agree": 3, "disagree": 0}, "on_each_pair's_order": {"agree": 0, "disagree": 2, "too_close_to_tell": 1}}, "PBE0-D3(BJ) against ωB97M-V": {"on_each_member's_sign": {"agree": 3, "disagree": 0}, "on_each_pair's_order": {"agree": 0, "disagree": 0, "too_close_to_tell": 3}, "mean_difference": -0.0433, "mean_absolute_difference_as_percent_of_the_mean_size": 3.5, "mean_absolute_difference_in_changes_between_members_as_percent_of_their_mean_size": null}, "r²SCAN-D4 against ωB97M-V": {"on_each_member's_sign": {"agree": 3, "disagree": 0}, "on_each_pair's_order": {"agree": 0, "disagree": 0, "too_close_to_tell": 3}, "mean_difference": -0.0167, "mean_absolute_difference_as_percent_of_the_mean_size": 4.2, "mean_absolute_difference_in_changes_between_members_as_percent_of_their_mean_size": null}, "B2GP-PLYP-D3(BJ) against ωB97M-V": {"on_each_member's_sign": {"agree": 3, "disagree": 0}, "on_each_pair's_order": {"agree": 0, "disagree": 0, "too_close_to_tell": 3}, "mean_difference": 0.00333, "mean_absolute_difference_as_percent_of_the_mean_size": 0.2, "mean_absolute_difference_in_changes_between_members_as_percent_of_their_mean_size": null}, "CCSD(T) against ωB97M-V": {"on_each_member's_sign": {"agree": 3, "disagree": 0}, "on_each_pair's_order": {"agree": 0, "disagree": 0, "too_close_to_tell": 3}, "mean_difference": -0.05, "mean_absolute_difference_as_percent_of_the_mean_size": 3.8, "mean_absolute_difference_in_changes_between_members_as_percent_of_their_mean_size": null}}}]}